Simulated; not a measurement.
{"formula": "BiTa(P2O7)2", "space_group": "P2_1/c", "property": "effective masses", "method": {"name": "r²SCAN without spin–orbit coupling or phonons, as the bare bands' conductivity masses, averaged over each edge's carriers at 300 K", "program": "The DFT code and BoltzTraP2 26.3.1", "known_error": "We have no test on bands as narrow as its holes', whose masses depend strongly on the functional, and whose real carriers often hop as small polarons, while in our tests the electrons' masses of 12 semiconductors were 8% off HSE06's."}, "notes": ["A carrier's mass is the harmonic mean over directions.", "The distance to the next band is the least at one k-point, among the states within 0.1 eV of the edge.", "Spin–orbit coupling on its heavy atoms can change the masses markedly.", "Values are capped at 50 mₑ. A heavier mass is only rough, and the interpolation's noise can make it far too light.", "Coordinates of k are in the reciprocal axes of the conventional cell."], "values": {"electron_mass_mₑ": 1.3, "electron_masses_by_direction_mₑ": {"along c": 0.84, "along b": 0.85, "along a": "over 50"}, "electron_density_of_states_mass_mₑ": 2.3, "effective_density_of_conduction_states_at_300_K_per_cm3": 8.9e+19, "conduction_bottom_at": "zone-boundary point k = (0.5, 0, 0)", "distance_to_the_next_conduction_band_eV": 0.33, "hole_mass_mₑ": 4.6, "hole_masses_by_direction_mₑ": {"along b": 2.6, "at 7° from [10−1]": 5.2, "at 6° from [101]": 13}, "hole_density_of_states_mass_mₑ": 6.2, "effective_density_of_valence_states_at_300_K_per_cm3": 3.8e+20, "valence_top_at": "zone-boundary point k = (0, 0.5, 0.5)", "distance_to_the_next_valence_band_eV": 0.0}, "structure": {"cell": {"a": 8.607, "b": 8.44, "c": 8.457, "beta": 91.13}, "sites": [["Bi", "2a", 0, 0, 0], ["Ta", "2d", 0.5, 0, 0.5], ["P", "4e", 0.1285, 0.0876, 0.6009], ["P", "4e", 0.4117, 0.6162, 0.6134], ["O", "2b", 0.5, 0, 0], ["O", "2c", 0, 0, 0.5], ["O", "4e", 0.1041, 0.2374, 0.0873], ["O", "4e", 0.1312, 0.0211, 0.7652], ["O", "4e", 0.2407, 0.605, 0.5915], ["O", "4e", 0.2797, 0.0373, 0.5165], ["O", "4e", 0.4689, 0.5714, 0.7801], ["O", "4e", 0.4759, 0.7195, 0.0752]], "relaxed_in": "r²SCAN", "starting_structure": "a calculated one from the Materials Project"}, "ground_state": {"method": "r²SCAN", "program": "dft", "energy_above_hull_meV_per_atom": 23, "magnetic_order": "none"}, "notes_on_the_results": {"notes": ["Electrons, whose edge lies at the zone-boundary point k = (0.5, 0, 0): 0.84 mₑ along c, 0.85 along b and 540 along a, with a harmonic mean of 1.26. Their density-of-states mass, with all bands and valleys, is 2.33 mₑ. At the edge's own wavevector, the next band lies 0.40 eV higher. Among the states within 0.1 eV of the edge, that vertical distance falls to about 0.33 eV.", "Two bands meet at the valence top, to within 5 meV.", "The remaining notes are on the crystal's structure and ground state.", "Without spin–orbit coupling, a wide gap in r²SCAN of an oxide of Bi is typically within about 10% of the measured edge of absorption."]}, "run_times": {"this_property": ["r²SCAN single point with band energies, 5 runs (40 atoms, 3×3×3 k-mesh): from 16 s (bands at 32 k-points) to 63 s (bands at 320 k-points) on 16 vCPUs (AMD EPYC), summing to 3.7 min.", "BoltzTraP2, band interpolation and Boltzmann transport (40 atoms, 8 bands, 471 irreducible k-points): 5 s on 4 vCPUs (Intel Xeon).", "Together these used 59 vCPU-minutes."]}}